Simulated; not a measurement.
{"material": "amorphous SiO₂/largely crystalline HfO₂ with an oxide layer of 75% Ta and 25% Li", "family": "dipole layers between amorphous silica and largely crystalline hafnia", "design": {"dopant": "Li", "codopant": "Ta", "share": 75}, "added_cations_1e14_per_cm2": {"Li": 1.81, "Ta": 5.44}, "method": "Learned potentials made this structure. NEP89 quenched the two films, and PET-MAD relaxed them, and then, with every mass set to 25 u, melted the middle of the stack at 5000 K, held it at 3200 K for 4.5 ps, cooled it to 1400 K in 9 ps and then to 100 K, and relaxed it. r²SCAN at 500 eV (PAW, Γ point, dipole correction) then relaxed it for up to 12 steps, towards 0.12 eV/Å. Atoms tagged 0 stayed where the potentials put them, and those tagged 2 moved as one body. The undoped stacks' and crystalline oxides' values were calculated beforehand in the DFT code, with the same PAW files. A threshold shift is the vacuum step of a blank, which is the same stack with a layer of HfO₂, less this stack's.", "check_against_measurements": "This method missed its check: for six elements, differences between mean shifts were 0.32 V off, where 0.25 was allowed and predicting no change gives 0.44. That supports a large change's direction, and not its size. The other quantities are unchecked. No measured shift was compared for Li.", "limits": "There is no silicon channel, gate metal or fixed charge, and the layer was put at the interface by hand. The potentials have no explicit long-range electrostatics. PET-MAD's energies favour large dipoles more than r²SCAN's do, so it probably exaggerates differences between layers. The slab's free faces can set its gap. The melt's height is fixed by an assumed volume for each oxide, which the added thickness mostly repeats.", "note": "This is one small glass. Its step scatters from glass to glass by 0.6 to 1.2 V, depending on the layer, so only the mean of many is a prediction. A state's shares are as the DFT code divides it among the atoms, and another division would give other shares.", "zero_of_the_shifts": "The blank only adds HfO₂ to HfO₂, which should shift nothing, yet its vacuum step lies 0.26 ± 0.05 V from that of the stack with no layer, for an unknown cause. So the zero of these shifts is unsure by about that much, and those from the blank were mostly more negative than the measured ones.", "threshold_shift_of_all_cells_V": {"mean": -0.517, "standard_error": 0.08, "cells": 126, "mean_from_the_stack_with_no_layer": -0.257}, "r2SCAN": {"vacuum_step_hafnia_less_silica_eV": -1.686, "slab_gap_eV": 4.003, "highest_filled_state_shares": {"O": 0.95, "Si": 0.0, "Hf": 0.05, "Ta": 0.0, "Li": 0.0}, "lowest_empty_state_shares": {"O": 0.37, "Si": 0.0, "Hf": 0.1, "Ta": 0.53, "Li": 0.0}, "threshold_shift_V": -0.219, "largest_force_left_eV_per_angstrom": 0.211, "dopants": {"Li": {"effective_coordination_number": 3.68, "oxygen_bond_angstrom": 1.999, "share_of_its_oxygens_on_Si": 0.62, "share_of_its_oxygens_on_Hf": 0.5}, "Ta": {"effective_coordination_number": 4.55, "oxygen_bond_angstrom": 1.922, "share_of_its_oxygens_on_Si": 0.35, "share_of_its_oxygens_on_Hf": 0.58}}, "Si_O_Si_bridges": 39, "oxygens_on_one_Si": 18, "O_O_bonds": 0}, "structure_from_the_learned_potentials": {"cell_angstrom": [10.5, 10.5, 29.0], "elements": "O O O O O Si O Si O O O O Si O Si O Si O Si O O O O Si O Si Si Si O Si O O O Si O Si Si O Si Si O O Si O O Si O Si O O O O O O O Si Si O O O O Si O O O O O O Si O O Si O Hf O O O O Hf Hf O O Hf O O Hf O O Hf O Hf O O O O O Hf O Hf O O O O O O O Hf O O O Hf Hf Hf O O Hf O Hf Hf O O O Hf Hf Hf O O O O O O Hf Hf Hf O O Hf O O O O O O Hf O O O O O O O O Ta O O O O Li Ta Li Ta Ta O O Ta Ta O O", "tags": "000101110101011001100000000101101110000000101101110011000101111110111101122221211211221121212222121122221221211221121212221111222112111211111212111111111111111111111111", "positions_angstrom": [[1.98, 3.914, 7.86], [7.871, 2.614, 7.977], [5.545, 5.747, 6.482], [1.687, 6.587, 14.285], [4.013, 0.08, 5.901], [1.267, 1.628, 12.016], [3.32, 5.824, 9.836], [2.026, 5.749, 10.823], [9.98, 6.447, 5.1], [7.726, 10.206, 12.332], [4.756, 4.007, 8.249], [4.541, 3.86, 13.332], [0.583, 4.335, 8.589], [5.921, 0.371, 10.414], [4.816, 0.227, 15.357], [0.914, 9.46, 8.839], [7.845, 2.907, 6.362], [0.052, 2.662, 11.883], [2.112, 10.419, 9.47], [8.814, 4.104, 5.841], [8.344, 1.584, 5.527], [6.611, 7.559, 8.159], [1.002, 4.284, 5.446], [5.262, 9.753, 6.517], [1.362, 9.98, 6.325], [8.335, 0.04, 6.049], [10.143, 5.045, 5.94], [7.249, 0.873, 11.261], [5.351, 8.254, 5.894], [1.124, 7.546, 13.075], [8.432, 1.242, 10.163], [2.798, 0.661, 8.153], [7.915, 7.079, 10.66], [7.262, 9.501, 13.741], [6.963, 2.411, 18.262], [9.176, 7.733, 5.738], [5.084, 4.227, 6.68], [10.095, 8.07, 7.035], [2.203, 3.553, 6.271], [0.196, 9.522, 7.39], [6.27, 3.27, 6.112], [4.989, 9.603, 8.104], [3.551, 3.606, 12.112], [9.394, 0.018, 7.304], [7.053, 2.188, 12.195], [4.589, 4.797, 9.641], [2.123, 1.965, 5.966], [0.224, 6.305, 17.405], [8.228, 9.46, 15.04], [7.658, 8.062, 17.812], [6.756, 10.362, 6.389], [8.835, 9.25, 5.12], [1.837, 8.956, 13.375], [7.176, 7.912, 13.353], [10.26, 2.956, 8.762], [2.582, 0.539, 6.554], [6.294, 7.138, 6.611], [3.43, 9.76, 10.168], [7.734, 7.048, 5.93], [1.497, 5.727, 16.681], [5.904, 5.69, 9.887], [6.538, 7.158, 9.739], [5.602, 8.316, 10.364], [1.586, 7.096, 11.572], [1.356, 0.73, 10.655], [10.331, 5.324, 7.542], [4.408, 3.642, 10.744], [0.816, 5.14, 9.956], [8.744, 2.645, 9.33], [2.374, 4.74, 12.061], [3.7, 4.014, 5.863], [5.002, 9.691, 9.734], [1.895, 9.948, 19.088], [1.806, 7.35, 22.373], [5.303, 0.667, 23.9], [0.055, 0.981, 22.074], [5.302, 3.474, 23.838], [1.726, 2.155, 20.199], [8.806, 2.1, 22.368], [6.976, 8.497, 19.696], [3.654, 1.506, 18.584], [1.803, 0.668, 23.895], [5.555, 0.86, 18.668], [9.066, 2.824, 14.221], [5.307, 8.728, 23.846], [5.306, 7.352, 22.377], [0.48, 9.359, 15.744], [1.856, 7.599, 20.251], [3.556, 10.016, 23.472], [8.382, 3.834, 10.34], [0.057, 10.018, 23.47], [5.31, 2.216, 20.303], [3.555, 0.982, 22.08], [8.806, 5.915, 23.898], [5.301, 5.914, 23.9], [7.059, 8.76, 21.895], [9.219, 8.956, 16.667], [0.055, 6.234, 22.078], [8.771, 3.488, 12.276], [1.871, 1.102, 16.419], [1.804, 5.914, 23.893], [3.555, 6.235, 22.078], [1.802, 3.475, 23.833], [7.055, 6.235, 22.085], [4.426, 6.717, 14.508], [3.549, 3.504, 21.883], [0.053, 4.764, 23.462], [5.314, 7.33, 20.201], [0.055, 8.755, 21.892], [6.423, 5.83, 16.165], [0.277, 3.788, 19.746], [3.551, 4.764, 23.464], [5.304, 2.1, 22.371], [8.793, 2.671, 20.188], [0.382, 7.8, 18.006], [7.057, 10.018, 23.476], [4.974, 9.525, 19.182], [1.804, 2.099, 22.364], [7.861, 5.948, 17.388], [1.808, 8.726, 23.842], [8.804, 3.476, 23.837], [0.05, 3.506, 21.88], [8.718, 1.297, 18.624], [3.458, 3.497, 19.687], [0.213, 8.71, 19.759], [5.88, 10.332, 14.168], [7.053, 3.509, 21.885], [7.055, 0.985, 22.086], [8.807, 8.727, 23.85], [3.862, 4.684, 15.924], [9.985, 7.736, 13.027], [7.053, 4.765, 23.469], [6.751, 3.77, 19.799], [3.627, 8.075, 19.34], [8.866, 7.885, 20.252], [8.81, 0.668, 23.897], [5.709, 5.124, 14.471], [8.586, 1.073, 16.624], [4.998, 4.561, 19.249], [5.58, 0.356, 16.747], [3.505, 7.423, 17.399], [3.564, 8.758, 21.89], [8.62, 4.131, 16.753], [8.806, 7.354, 22.378], [3.538, 9.714, 15.318], [1.616, 3.449, 14.802], [9.686, 5.273, 12.554], [0.076, 2.177, 18.38], [4.082, 1.686, 15.039], [1.061, 0.9, 13.481], [6.413, 3.201, 15.102], [7.513, 5.47, 19.249], [8.418, 6.725, 12.459], [7.24, 5.276, 13.102], [1.948, 4.739, 20.023], [9.755, 10.029, 18.447], [9.482, 6.79, 16.373], [5.67, 2.274, 13.556], [1.786, 1.183, 18.371], [0.896, 4.725, 13.6], [2.858, 2.971, 15.932], [1.751, 10.222, 14.772], [2.785, 2.202, 12.189], [10.138, 5.302, 18.531], [8.093, 2.712, 15.744], [3.088, 6.452, 15.79], [7.328, 10.494, 19.42], [2.344, 3.286, 17.77]]}, "structure_after_r2SCAN": {"cell_angstrom": [10.5, 10.5, 29.0], "elements": "O O O O O Si O Si O O O O Si O Si O Si O Si O O O O Si O Si Si Si O Si O O O Si O Si Si O Si Si O O Si O O Si O Si O O O O O O O Si Si O O O O Si O O O O O O Si O O Si O Hf O O O O Hf Hf O O Hf O O Hf O O Hf O Hf O O O O O Hf O Hf O O O O O O O Hf O O O Hf Hf Hf O O Hf O Hf Hf O O O Hf Hf Hf O O O O O O Hf Hf Hf O O Hf O O O O O O Hf O O O O O O O O Ta O O O O Li Ta Li Ta Ta O O Ta Ta O O", "tags": "000101110101011001100000000101101110000000101101110011000101111110111101122221211211221121212222121122221221211221121212221111222112111211111212111111111111111111111111", "positions_angstrom": [[1.98, 3.914, 7.86], [7.871, 2.614, 7.977], [5.545, 5.747, 6.482], [1.809, 6.918, 14.001], [4.013, 0.08, 5.901], [1.147, 1.743, 11.838], [3.358, 5.851, 9.695], [2.076, 5.858, 10.684], [9.98, 6.447, 5.1], [7.72, 10.135, 12.074], [4.756, 4.007, 8.249], [4.295, 3.749, 13.435], [0.583, 4.335, 8.589], [5.862, 0.421, 10.317], [4.789, 0.06, 15.014], [0.914, 9.46, 8.839], [7.845, 2.907, 6.362], [-0.085, 2.736, 11.706], [2.099, 10.42, 9.453], [8.814, 4.104, 5.841], [8.344, 1.584, 5.527], [6.611, 7.559, 8.159], [1.002, 4.284, 5.446], [5.262, 9.753, 6.517], [1.362, 9.98, 6.325], [8.335, 0.04, 6.049], [10.143, 5.045, 5.94], [7.213, 0.875, 11.126], [5.351, 8.254, 5.894], [1.231, 7.812, 12.759], [8.428, 1.253, 10.094], [2.798, 0.661, 8.153], [8.006, 7.098, 10.529], [7.287, 9.432, 13.47], [7.186, 2.528, 17.805], [9.176, 7.733, 5.738], [5.084, 4.227, 6.68], [10.095, 8.07, 7.035], [2.203, 3.553, 6.271], [0.196, 9.522, 7.39], [6.27, 3.27, 6.112], [4.989, 9.603, 8.104], [3.465, 3.707, 12.052], [9.394, 0.018, 7.304], [6.967, 2.16, 12.078], [4.645, 4.84, 9.615], [2.123, 1.965, 5.966], [0.36, 6.487, 16.931], [8.309, 9.553, 14.695], [7.873, 8.223, 17.414], [6.756, 10.362, 6.389], [8.835, 9.25, 5.12], [1.91, 9.251, 12.956], [7.256, 7.818, 13.217], [10.26, 2.956, 8.762], [2.582, 0.539, 6.554], [6.294, 7.138, 6.611], [3.407, 9.754, 10.164], [7.734, 7.048, 5.93], [1.697, 5.938, 16.307], [5.95, 5.725, 9.878], [6.569, 7.193, 9.723], [5.632, 8.342, 10.369], [1.683, 7.282, 11.286], [1.275, 0.748, 10.568], [10.331, 5.324, 7.542], [4.514, 3.802, 10.839], [0.837, 5.162, 9.936], [8.746, 2.663, 9.31], [2.423, 4.953, 12.003], [3.7, 4.014, 5.863], [4.976, 9.69, 9.718], [2.19, 10.026, 18.706], [1.984, 7.537, 21.954], [5.482, 0.854, 23.482], [0.234, 1.168, 21.655], [5.481, 3.661, 23.42], [1.868, 2.338, 19.792], [8.985, 2.287, 21.949], [7.156, 8.63, 19.291], [3.828, 1.534, 18.353], [1.982, 0.854, 23.477], [5.745, 0.986, 18.269], [8.816, 2.594, 14.046], [5.486, 8.914, 23.428], [5.485, 7.538, 21.958], [0.586, 9.531, 15.38], [2.018, 7.705, 19.848], [3.735, 10.203, 23.053], [8.322, 3.866, 10.282], [0.236, 10.205, 23.051], [5.549, 2.366, 19.878], [3.734, 1.169, 21.662], [8.984, 6.102, 23.479], [5.479, 6.101, 23.482], [7.238, 8.946, 21.477], [9.334, 9.281, 16.32], [0.234, 6.421, 21.66], [8.642, 3.538, 12.218], [2.036, 1.197, 16.1], [1.982, 6.101, 23.475], [3.734, 6.421, 21.659], [1.98, 3.661, 23.414], [7.233, 6.422, 21.666], [4.554, 6.82, 14.09], [3.727, 3.691, 21.464], [0.231, 4.95, 23.044], [5.49, 7.498, 19.818], [0.234, 8.941, 21.474], [6.562, 5.988, 15.82], [0.435, 3.986, 19.315], [3.73, 4.951, 23.046], [5.483, 2.287, 21.953], [8.957, 2.863, 19.793], [0.445, 7.968, 17.588], [7.235, 10.204, 23.058], [5.247, 9.66, 18.765], [1.983, 2.286, 21.946], [8.082, 6.093, 16.962], [1.987, 8.912, 23.423], [8.983, 3.663, 23.418], [0.229, 3.692, 21.461], [8.97, 1.43, 18.327], [3.656, 3.627, 19.226], [0.414, 8.828, 19.358], [5.851, 10.113, 13.872], [7.232, 3.695, 21.467], [7.234, 1.172, 21.668], [8.986, 8.913, 23.431], [3.945, 4.951, 15.622], [10.08, 7.847, 12.699], [7.232, 4.952, 23.05], [6.947, 3.934, 19.372], [3.784, 8.305, 19.001], [9.057, 8.033, 19.851], [8.989, 0.855, 23.479], [5.745, 5.219, 14.25], [8.676, 0.969, 16.382], [5.199, 4.682, 18.798], [5.592, 0.524, 16.32], [3.722, 7.584, 17.131], [3.743, 8.945, 21.472], [8.63, 4.194, 16.298], [8.985, 7.54, 21.959], [3.57, 9.473, 15.118], [1.694, 3.577, 14.548], [9.724, 5.268, 12.594], [0.274, 2.416, 17.948], [3.919, 1.371, 14.466], [1.019, 1.099, 13.335], [6.22, 3.207, 15.002], [7.707, 5.627, 18.829], [8.545, 6.742, 12.306], [7.259, 5.207, 12.855], [2.134, 4.879, 19.469], [10.138, 10.302, 18.166], [9.645, 6.901, 15.876], [5.566, 2.224, 13.359], [1.967, 1.297, 18.007], [0.926, 5.008, 13.541], [3.145, 3.123, 15.385], [1.896, 10.403, 14.473], [2.644, 2.368, 11.88], [10.248, 5.45, 18.026], [7.911, 2.664, 15.612], [3.245, 6.772, 15.452], [7.556, 10.63, 19.034], [2.752, 3.312, 17.274]]}, "run_times": ["melt and quench of 2 cells with the learned potential PET-MAD, 64 runs (168 atoms): 2,199 to 11,601 s each on 4 vCPUs (AMD EPYC, Intel Xeon).", "r²SCAN relaxation, 127 runs (168 atoms): 124 to 690 s each on 16 vCPUs (AMD EPYC, Intel Xeon).", "HSE06 single point, 4 runs (168 atoms): 436 to 1,161 s each on 16 vCPUs (AMD EPYC, Intel Xeon)."]}